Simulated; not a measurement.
{"formula": "Cs2MoIO4F5", "space_group": "Cmc2_1", "property": "relaxed structure and formation energy", "method": {"name": "r²SCAN", "program": "dft", "known_error": "On oxides and halides in our tests, it missed measured formation enthalpies by 0.07 eV per atom and volumes by 1% on average. Its competing phases and elements may have used any of our builds. Put on one zero, their energies agreed within 0.13 meV per atom in nine of ten, but about one magnetic run in fifty ended in another state."}, "notes": ["A learned potential took the relaxation's first steps, and DFT finished it. No distortion of lower symmetry was looked for, except any that an order of spins or orbitals brings, so the crystal may be unstable against one.", "The values with spin–orbit coupling rest on a further run, with no atom moved. All the others leave it out.", "The hull is built from a list of measured and predicted phases of these elements, in the same method. Most of those were relaxed by a learned potential and then loosely by DFT, which in a few left the potential's cell as it was.", "In our tests the cohesive energies of 22 transition metals missed by 0.4 eV per atom on average, and a compound carries its elements' errors in proportion.", "A label such as O1 counts that element's sites, in the structure's order.", "Our list of phases has no other structure of this formula, so none was compared.", "In a wide-gap oxide of Ti, V, Nb, Ta, Mo or W, the gap in r²SCAN is typically 0 to 15% below the measured edge of absorption, by our tests."], "values": {"formation_energy_eV_per_atom": -2.17, "energy_above_hull_meV_per_atom": 6, "cohesive_energy_eV_per_atom": 4.02, "band_gap_eV": 3.76, "gap_is_direct": false, "least_direct_gap_eV": 3.77, "density_g_per_cm3": 4.3, "volume_Å3_per_atom": 19.23, "magnetic_order": "none", "formation_energy_with_spin_orbit_eV_per_atom": -2.165, "band_gap_with_spin_orbit_eV": 3.74, "least_direct_gap_with_spin_orbit_eV": 3.76, "dimensions_of_bonding": 3, "is_polar": true, "nearest_neighbours_Å": {"Mo–O": 1.71, "I–O": 1.77, "Mo–F": 1.9, "I–F": 1.99, "Cs–F": 3.0}, "neighbours": {"Cs": "6 F (5 at 3.00 to 3.23 and 1 at 3.76 Å) and 4 O at 3.09 to 3.47 Å [1 more O at 3.88 Å]", "Mo": "3 O (2 at 1.71 and 1 at 2.11 Å) and 3 F (1 at 1.90 and 2 at 2.04 Å) [MoO₃F₃ octahedron, uneven bonds, angles 77 to 104°]", "I": "2 O at 1.77 and 1.85 Å and 2 F at 1.99 Å", "O1": "1 I at 1.77 Å and 2 Cs at 3.15 Å", "O2": "1 I at 1.85 Å and 1 Mo at 2.11 Å (I–O–Mo 135°)", "O3": "1 Mo at 1.71 Å and 3 Cs (1 at 3.09, 1 at 3.33 and 1 at 3.47 Å)", "F1 and F2": "1 Mo at 1.90 to 2.04 Å and 2 Cs at 3.00 to 3.18 Å", "F3": "1 I at 1.99 Å and 3 Cs (1 at 3.05, 1 at 3.23 and 1 at 3.76 Å)"}, "lowest_mixture_of_other_formulas": [{"formula": "CsMoO2F3", "space_group": "Imma", "share_of_atoms": 0.538, "formation_energy_eV_per_atom": -2.708, "structure_is_from": "the Materials Project"}, {"formula": "CsIO2F2", "space_group": "Pca2_1", "share_of_atoms": 0.462, "formation_energy_eV_per_atom": -1.556, "structure_is_from": "OQMD"}], "energy_above_that_mixture_meV_per_atom": 6}, "structure": {"cell": {"a": 12.207, "b": 10.372, "c": 7.897}, "sites": [["Cs", "8b", 0.1873, 0.1515, 0], ["Mo", "4a", 0, 0.19, 0.5008], ["I", "4a", 0, 0.4759, 0.7721], ["O", "4a", 0, 0.3527, 0.9266], ["O", "4a", 0, 0.386, 0.5704], ["O", "8b", 0.1104, 0.1558, 0.6267], ["F", "4a", 0, 0.0367, 0.3685], ["F", "8b", 0.1034, 0.2652, 0.324], ["F", "8b", 0.163, 0.4663, 0.7674]], "relaxed_in": "r²SCAN", "before_relaxation": {"source": "a calculated one from the Open Quantum Materials Database", "space_group": "Cmc2_1", "cell": {"a": 11.802, "b": 9.992, "c": 7.666}, "sites": [["Cs", "8b", 0.1879, 0.1513, 0], ["Mo", "4a", 0, 0.1839, 0.4991], ["I", "4a", 0, 0.4818, 0.7811], ["O", "4a", 0, 0.3497, 0.9371], ["O", "4a", 0, 0.3858, 0.5688], ["O", "8b", 0.1164, 0.146, 0.6278], ["F", "4a", 0, 0.0262, 0.3567], ["F", "8b", 0.1072, 0.2658, 0.3147], ["F", "8b", 0.1698, 0.4669, 0.775]]}}, "notes_on_the_results": {"notes": ["Through its 3 O and 3 F, Mo shares a corner with 1 I. Through its 2 O and 2 F, I shares a corner with 1 Mo. That count leaves out Cs.", "The formation energy is relative to bcc Cs, bcc Mo, solid I₂, O₂ molecules and F₂ molecules.", "No moments survive from a start with parallel spins.", "The band gap is indirect, from Γ to the zone-boundary point k = (1, 0, 0). The least direct gap lies at Γ. Here k is in the reciprocal axes of the conventional cell."]}, "run_times": {"relaxation_and_ground_state": ["The learned potential PET-MAD, first guess at the structure, which DFT may not use (26 atoms): 15 s on 4 vCPUs (Intel Xeon).", "r²SCAN single point, 2 runs (26 atoms): 24 s (16 k-points) and 67 s (3×3×3 k-mesh, spin-polarised) on 4 vCPUs (Intel Xeon).", "r²SCAN single point (26 atoms, 105 k-points): 26 s on 16 vCPUs (Intel Xeon).", "r²SCAN relaxation (26 atoms, 3×3×3 k-mesh, 7 steps): 22 s on 16 vCPUs (Intel Xeon).", "r²SCAN single point with band energies, 2 runs (26 atoms, 3×3×3 k-mesh): 18 s (bands at 33 k-points) and 32 s (bands at 50 k-points) on 16 vCPUs (Intel Xeon).", "r²SCAN+SOC single point with band energies (26 atoms, 16 k-points, bands at 13 k-points): 38 s on 16 vCPUs (Intel Xeon).", "Together these used 43 vCPU-minutes."]}}